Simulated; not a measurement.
{"formula": "CaSnO3", "space_group": "Pnma", "property": "the elastic constants, and the bulk, shear and Young's moduli", "method": {"name": "small strains, starting from the crystal as relaxed in PBE+D3", "program": "our DFT code", "run_in": "PBE+D3", "as_run": ["Our DFT code strained the relaxed crystal, in PBE+D3."], "in_general": "The cell is strained slightly along each independent direction, its atoms are relaxed, and the elastic constants are read from the stresses, in the ground state's own method and magnetic order. The moduli are Hill's means for a dense polycrystal at 0 K. They say how a perfect crystal gives at first, and nothing of when it yields or breaks. Our DFT code, VASP or ABINIT gives the forces and stresses, and our own scripts fit the constants to them. Outside our DFT code they also relax the atoms, and they correct VASP's stress for its cutoff."}, "notes": ["Our DFT code strained the relaxed crystal, in PBE+D3."], "structure": {"cell": {"a": 5.715, "b": 7.931, "c": 5.532}, "sites": [["Ca", "4c", 0.0548, 0.25, 0.4854], ["Sn", "4a", 0, 0, 0], ["O", "4c", 0.4577, 0.25, 0.6086], ["O", "8d", 0.1995, 0.5567, 0.6955]], "relaxed_in": "PBE+D3", "starting_structure": "a measured one from the Crystallography Open Database"}, "values": {"bulk_modulus_in_GPa": 150, "shear_modulus_in_GPa": 80, "Young's_modulus_in_GPa": 204}, "notes_on_the_results": {"notes": ["Elastic constants in GPa (atoms relaxed under strains of about 1%, x along a and y in the plane of a and b): C₁₁ = 278, C₁₂ = 92.4, C₁₃ = 109, C₂₂ = 254, C₂₃ = 90.1, C₃₃ = 239, C₄₄ = 71.4, C₅₅ = 81.5, C₆₆ = 89.5.", "A polycrystal, by Hill's mean: bulk modulus 150 GPa, shear modulus 80.1 GPa, Young's modulus 204 GPa, Poisson's ratio 0.27."]}, "run_times": {"this_calculation": ["Our DFT code, PBE+D3 relaxation in a fixed cell for the elastic constants, 6 runs (20 atoms, 72 k-points): from 6 s (3 steps) to 13 s (4 steps) on 16 vCPUs, summing to 52 s.", "Our DFT code, PBE+D3 relaxation in a fixed cell for the elastic constants (20 atoms, 72 k-points, 1 step): 16 s on 4 vCPUs (Intel Xeon).", "Together these used 15 vCPU-minutes."]}}